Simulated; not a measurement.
{"material": "amorphous Si₈₅O₉H₆ at 2.171 g/cm³", "family": "covalent amorphous films", "design": {"base": "Si", "second": "H", "second_percent": 6, "third": "O", "third_percent": 9, "fourth": null, "fourth_percent": 0, "packing": 93}, "nominal_atomic_percent": {"H": 6.0, "O": 9.0, "Si": 85.0}, "method": "One cell of this glass, which learned potentials quenched from the melt and DFT then relaxed. One cell's values scatter about the glass's. Springs hindered gas molecules from forming while it was hot, and O from bonding to C or H. The density is an input. So fast a quench leaves far more dangling bonds than a real film has, and the composition may really crystallise or unmix. VASP then calculated the cells in r²SCAN+rVV10 at one k-point, without spin. A cell counts as relaxed if no force is over 0.15 eV/Å. A learned potential proposes how the ions follow a strain or a field, and directions in which it slides are pinned. That can leave one cell's modulus a fifth too high. The moduli are Voigt's averages, an upper bound. Neighbours are counted within 0.4 Å of the sum of their covalent radii but not across four-membered rings, and their means are over the atoms other than hydrogen. The mean bond length averages each kind of bond's median, and leaves out bonds to hydrogen. The formation energy is from the elements' crystals and molecules, whose runs had their own cutoff and k-meshes, with no correction. The electrons' responses are plain r²SCAN's. The spectrum is of independent electrons on a finer mesh, with the empty bands raised by HSE06's shift. The index is at 633 nm, from ε∞ in a finite field, with that spectrum's dispersion. A defect's absorption can pull a cell's index below √ε∞.", "check_against_measurements": {"summary": "Against measurements on deposited films, at their measured densities, this method's mean error, and its root-mean-square error in a change, were: Young's modulus 15% high and 31% (9 cases, and 4 with no value); index 31% high and 76% (10 cases, and 7 with no value); dielectric constant κ 4% low and 23% (13 cases, and 1 with no value). Over amorphous materials of all sorts, they were 1% high and 2% for 50 bond lengths, and 1% high and 13% for 53 coordination numbers. The index did no better than predicting no change. No formation energy or thermal conductivity was compared.", "properties": {"Young's modulus": {"bar": "missed, with an error in a change of 31%, against a bar of 22% and 143% for predicting no change", "least_change_taken_as_resolved": "37%"}, "dielectric constant κ": {"bar": "missed, with an error in a change of 23%, against a bar of 15% and 40% for predicting no change", "least_change_taken_as_resolved": "27%"}, "mean bond length": {"bar": "missed, with an error in a change of 2.7% among films, against a bar of 2% and 22% for predicting no change", "least_change_taken_as_resolved": "4%"}, "mean coordination number": {"bar": "missed, with an error in a change of 13% (15% among films), against a bar of 10% and 69% for predicting no change", "least_change_taken_as_resolved": "17%"}}, "failed": {"refractive index": "an error in a change of 76%, against a bar of 3.5% and 18% for predicting no change"}}, "atoms_in_the_cell": {"H": 6, "O": 9, "Si": 86}, "density_g_per_cm3": 2.171, "youngs_modulus_gpa": 93.011, "mean_coordination": 3.811, "mean_bond_length_angstrom": 2.291, "formation_energy_ev_per_atom": -0.104, "pressure_gpa": -0.242, "bulk_modulus_gpa": 62.735, "shear_modulus_gpa": 37.118, "failures": [], "structure_from_the_learned_potential": {"cubic_cell_side_angstrom": 12.519, "positions_angstrom": {"H": [[10.093, 3.718, 9.618], [8.31, 3.058, 9.858], [8.045, 9.343, 6.912], [8.412, 0.789, 7.186], [5.968, 0.044, 2.648], [7.957, 4.571, 12.152]], "O": [[8.829, 11.033, 3.161], [8.713, 11.45, 10.127], [9.838, 12.029, 5.308], [11.479, 11.161, 3.38], [10.775, 0.499, 10.124], [3.247, 1.607, 12.368], [0.687, 0.527, 10.856], [10.215, 11.609, 7.951], [10.1, 0.822, 2.958]], "Si": [[10.733, 8.343, 1.944], [4.998, 7.66, 3.582], [7.797, 9.978, 2.453], [4.6, 10.021, 3.839], [8.079, 5.79, 0.495], [2.243, 4.427, 11.26], [5.816, 2.25, 4.752], [5.334, 11.0, 5.867], [9.273, 5.569, 6.44], [10.842, 8.938, 6.235], [11.548, 9.914, 10.78], [11.336, 7.602, 11.199], [4.36, 8.949, 8.603], [4.847, 1.98, 12.041], [1.147, 1.24, 7.64], [12.316, 7.105, 0.768], [8.148, 7.761, 9.414], [2.452, 10.637, 3.707], [11.683, 0.519, 11.514], [4.381, 6.285, 5.346], [8.728, 9.501, 0.357], [11.404, 1.846, 2.768], [10.051, 11.902, 3.7], [4.124, 6.7, 1.582], [10.687, 11.074, 0.112], [2.89, 6.701, 11.209], [2.162, 0.635, 0.649], [1.452, 3.78, 1.975], [3.791, 12.454, 9.28], [5.775, 11.149, 2.191], [11.595, 6.483, 9.204], [0.139, 1.906, 0.732], [12.519, 3.792, 11.748], [9.89, 7.393, 7.828], [5.259, 3.611, 10.322], [9.081, 7.471, 11.651], [3.652, 10.808, 7.482], [10.823, 7.694, 4.157], [6.397, 9.163, 11.968], [1.775, 10.437, 5.974], [6.472, 6.316, 8.677], [1.332, 10.217, 10.463], [1.947, 4.942, 7.595], [7.162, 0.813, 7.988], [5.185, 5.931, 10.68], [10.793, 11.322, 6.449], [2.467, 0.34, 2.998], [11.839, 10.325, 1.965], [5.995, 6.909, 0.119], [11.363, 4.626, 5.687], [0.216, 6.529, 5.049], [2.036, 3.236, 4.156], [6.74, 3.781, 3.232], [6.805, 9.177, 6.095], [3.282, 3.658, 9.085], [0.666, 1.275, 4.194], [10.238, 11.549, 9.576], [1.482, 12.382, 9.561], [5.091, 3.054, 1.641], [11.515, 4.15, 9.579], [0.582, 8.41, 6.437], [5.861, 4.463, 5.405], [2.119, 7.65, 0.836], [1.12, 7.062, 8.246], [7.154, 11.657, 9.619], [2.479, 10.946, 12.443], [2.242, 5.293, 5.29], [3.388, 4.503, 0.925], [4.85, 10.803, 0.067], [2.421, 8.315, 9.664], [12.053, 4.894, 1.32], [6.456, 9.417, 9.642], [7.252, 8.222, 3.979], [1.588, 9.798, 1.708], [0.369, 12.324, 6.034], [8.693, 4.92, 2.667], [5.442, 0.783, 6.449], [3.948, 2.072, 3.439], [7.109, 2.926, 8.988], [5.468, 12.445, 11.04], [10.824, 4.061, 3.198], [3.492, 1.652, 7.751], [0.087, 3.45, 7.576], [8.813, 6.524, 4.348], [7.304, 4.572, 7.31], [5.334, 7.56, 7.08]]}}, "structure_relaxed_by_dft": {"cubic_cell_side_angstrom": 12.519, "positions_angstrom": {"H": [[10.065, 3.734, 9.575], [8.322, 3.074, 9.873], [8.059, 9.373, 6.916], [8.42, 0.82, 7.189], [5.993, 0.047, 2.603], [7.886, 4.522, 12.232]], "O": [[8.849, 11.035, 3.125], [8.71, 11.375, 10.139], [9.825, 12.023, 5.306], [11.499, 11.193, 3.401], [10.741, 0.466, 10.108], [3.226, 1.635, 12.328], [0.633, 0.519, 10.838], [10.191, 11.582, 7.945], [10.085, 0.845, 2.968]], "Si": [[10.802, 8.349, 1.938], [5.024, 7.691, 3.593], [7.808, 9.96, 2.449], [4.599, 10.038, 3.834], [8.059, 5.783, 0.508], [2.231, 4.419, 11.265], [5.778, 2.251, 4.776], [5.349, 11.012, 5.864], [9.277, 5.56, 6.449], [10.85, 8.938, 6.24], [11.542, 9.898, 10.788], [11.328, 7.588, 11.216], [4.335, 8.939, 8.595], [4.842, 1.98, 12.039], [1.157, 1.252, 7.652], [12.349, 7.084, 0.768], [8.138, 7.744, 9.415], [2.439, 10.632, 3.708], [11.639, 0.5, 11.506], [4.377, 6.31, 5.341], [8.693, 9.449, 0.331], [11.396, 1.856, 2.79], [10.048, 11.913, 3.696], [4.144, 6.721, 1.602], [10.659, 11.005, 0.15], [2.881, 6.674, 11.205], [2.152, 0.661, 0.644], [1.477, 3.776, 1.961], [3.797, 12.458, 9.266], [5.78, 11.145, 2.175], [11.598, 6.488, 9.214], [0.144, 1.916, 0.757], [12.497, 3.762, 11.735], [9.896, 7.4, 7.828], [5.271, 3.618, 10.337], [9.068, 7.42, 11.646], [3.651, 10.799, 7.467], [10.799, 7.707, 4.164], [6.394, 9.199, 11.948], [1.767, 10.436, 5.977], [6.467, 6.297, 8.668], [1.318, 10.218, 10.455], [1.973, 4.974, 7.597], [7.178, 0.819, 8.012], [5.186, 5.942, 10.686], [10.782, 11.312, 6.445], [2.443, 0.325, 2.978], [11.88, 10.34, 2.004], [5.999, 6.942, 0.123], [11.381, 4.66, 5.685], [0.241, 6.547, 5.023], [2.047, 3.229, 4.148], [6.783, 3.73, 3.237], [6.809, 9.187, 6.12], [3.293, 3.689, 9.086], [0.664, 1.279, 4.203], [10.225, 11.508, 9.567], [1.498, 12.382, 9.585], [5.108, 3.045, 1.647], [11.492, 4.15, 9.563], [0.589, 8.406, 6.439], [5.855, 4.485, 5.364], [2.139, 7.654, 0.847], [1.122, 7.077, 8.258], [7.155, 11.641, 9.624], [2.471, 10.978, 12.438], [2.257, 5.289, 5.274], [3.425, 4.51, 0.912], [4.825, 10.808, 0.06], [2.423, 8.309, 9.691], [12.056, 4.885, 1.294], [6.436, 9.407, 9.626], [7.274, 8.237, 4.0], [1.609, 9.81, 1.689], [0.364, 12.329, 6.049], [8.698, 4.937, 2.673], [5.452, 0.786, 6.478], [3.934, 2.042, 3.421], [7.122, 2.937, 8.997], [5.47, 12.436, 11.033], [10.832, 4.085, 3.196], [3.514, 1.677, 7.765], [0.111, 3.466, 7.577], [8.807, 6.524, 4.359], [7.297, 4.557, 7.286], [5.329, 7.56, 7.082]]}}, "run_times": ["melt and quenches on learned NEPs in LAMMPS, and an anneal on PET-MAD-S 1.6, 6 runs (101 to 105 atoms): 3,800 to 4,994 s each on 4 vCPUs (AMD EPYC).", "r²SCAN+rVV10 relaxation in VASP, 6 runs (101 to 105 atoms): 587 to 1,257 s each on 16 vCPUs (AMD EPYC, Intel Xeon).", "r²SCAN response to a field in VASP, with no result, 2 runs: 112 to 115 s each on 16 vCPUs (AMD EPYC).", "r²SCAN+rVV10 elastic constants in VASP, 6 runs (101 to 105 atoms): 1,267 to 2,237 s each on 16 vCPUs (AMD EPYC).", "HSE06 levels in VASP, 4 runs (101 to 105 atoms): 110 to 880 s each on 16 vCPUs (AMD EPYC, Intel Xeon).", "r²SCAN optical spectrum in VASP, 4 runs (101 to 105 atoms): 494 to 1,260 s each on 16 vCPUs (AMD EPYC, Intel Xeon).", "r²SCAN response to a field in VASP, 2 runs (101 to 105 atoms): 1,424 to 2,461 s each on 16 vCPUs (AMD EPYC).", "r²SCAN+rVV10 force constants in VASP, 2 runs (101 to 105 atoms): 781 to 1,034 s each on 16 vCPUs (AMD EPYC)."]}